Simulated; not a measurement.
{"formula": "FeAs2O", "space_group": "Pmc2_1", "property": "band gap", "method": {"name": "HSE06, without phonons or spin–orbit coupling", "program": "dft", "known_error": "In our tests on 44 magnetic insulators of 3d metals, HSE06 missed the measured gap, mostly an edge of absorption, by 0.7 eV on average, and was usually too wide."}, "notes": ["Whether the gap is direct is judged in the zone of the magnetic cell, which is twice as large as the crystal's primitive cell and folds its bands.", "HSE06 can hold up moments and open a false gap in a compound that is really a metal, as many with one d electron or a mixed valence are.", "The remaining notes are on the crystal's structure and ground state.", "r²SCAN+rVV10 can choose the wrong magnetic order, or give one to a crystal that really has none."], "structure": {"cell": {"a": 3.502, "b": 7.397, "c": 5.887}, "sites": [["Fe", "2a", 0, 0.1706, 0], ["As", "2a", 0, 0.1649, 0.4225], ["As", "2b", 0.5, 0.3431, 0.6026], ["O", "2b", 0.5, 0.2324, 0.8877]], "relaxed_in": "r²SCAN+rVV10", "starting_structure": "a calculated one from the Open Quantum Materials Database"}, "values": {"band_gap_eV": 1.56, "gap_type": "indirect", "least_direct_gap_eV": 1.63}, "ground_state": {"method": "r²SCAN+rVV10", "program": "dft", "energy_above_hull_meV_per_atom": 327, "band_gap_eV": 0.45, "magnetic_order": "antiferromagnetic"}, "run_times": {"this_property": ["HSE06 single point with band energies (16 atoms, 32 k-points, bands at 2 k-points, spin-polarised): 88 s on 16 vCPUs (AMD EPYC)."]}}